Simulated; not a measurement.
{"formula": "Ba3HoRu2O9", "space_group": "P6_3/mmc", "property": "dielectric response", "method": {"name": "r²SCAN finite displacements for the vibrations and the Born charges, by forces and Berry phases, and HSE06 perturbation theory for the electronic permittivity, at 0 K, in its magnetic order", "program": "our DFT code", "known_error": "In our tests of this method on magnetic insulators in which HSE06 gave a value, most of them with a U, the electronic permittivity was typically 5% from the measured one (12 crystals, whose mean errors reached 10%), and the static one typically 7% (15, many measured at room temperature, whose mean errors reached 21%), but no tested crystal had 4f in the core or had a moment on a 4d or 5d metal."}, "notes": ["Perturbation theory here doesn't take r²SCAN with spin, so the electronic permittivity is HSE06's, on the same structure.", "The indices and the reflectance, at normal incidence, hold well below the gap and above the vibrations, and the polarisability is by Clausius and Mossotti's relation. A single permittivity is a mean over directions, and the single index and the reflectance follow from the mean electronic permittivity. The principal indices are listed lowest first, and the birefringence is their spread.", "Tensors have x along a and y in the plane of a and b, and a Born tensor is that of the atom at its site's listed position, with a row for each direction of the field. An element's sites are numbered in the structure's order.", "The listed frequencies are harmonic, at Γ and transverse, with each degenerate set given once. Stability away from Γ wasn't calculated.", "The remaining notes are on the crystal's structure and ground state.", "Ho is calculated as trivalent, with its 4f electrons held in the core, so their moment and levels are left out. Its PAW file is pslibrary's, regenerated with an added f projector that was set by agreement with VASP.", "r²SCAN can choose the wrong magnetic order, or give one to a crystal that really has none."], "caution": "Some of these results are doubtful; see the notes after them.", "values": {"static_permittivity": 23.9, "electronic_permittivity": 5.6, "ionic_permittivity": 18.3, "refractive_index": 2.37, "principal_refractive_indices": [2.184, 2.184, 2.697], "birefringence": 0.513, "reflectance_below_the_gap": 0.165, "electronic_polarisability_Å3_per_formula_unit": 31.5, "static_permittivity_tensor": [[20.7, 0, 0], [0, 20.7, 0], [0, 0, 30.3]], "electronic_permittivity_tensor": [[4.77, 0, 0], [0, 4.77, 0], [0, 0, 7.27]], "born_charges_e": [{"site": "Ba1", "mean": 2.55, "tensor": [[3.03, 0, 0], [0, 3.03, 0], [0, 0, 1.58]]}, {"site": "Ba2", "mean": 2.96, "tensor": [[2.9, 0, 0], [0, 2.9, 0], [0, 0, 3.09]]}, {"site": "Ho", "mean": 5.94, "tensor": [[5.43, 0, 0], [0, 5.43, 0], [0, 0, 6.96]]}, {"site": "Ru", "mean": 4.47, "tensor": [[4.09, 0, 0], [0, 4.09, 0], [0, 0, 5.22]]}, {"site": "O1", "mean": -2.16, "tensor": [[-1.63, 0, 0], [0, -2.72, 0], [0, 0, -2.13]]}, {"site": "O2", "mean": -2.81, "tensor": [[-1.73, 0, 0], [0, -3.57, -1.45], [0, -2.03, -3.13]]}], "infrared_active_frequencies_cm-1": [73, 92, 109, 111, 176, 186, 202, 282, 326, 351, 462, 522, 603, 633], "permittivity_that_each_adds": [2.96, 0.62, 1.01, 4.46, 2.43, 1.71, 0.78, 0.56, 0.85, 0.22, 0.58, 0.68, 0.9, 0.58], "other_optical_frequencies_cm-1": [54, 60, 64, 67, 77, 83, 87, 103, 104, 106, 108, 119, 129, 145, 146, 151, 170, 182, 193, 239, 250, 257, 257, 286, 288, 298, 321, 329, 351, 359, 394, 400, 401, 403, 502, 522, 584, 595, 597, 603, 621, 726, 790, 797], "highest_polar_longitudinal_frequency_cm-1": 735}, "structure": {"cell": {"a": 5.903, "c": 14.422}, "sites": [["Ba", "2b", 0, 0, 0.25], ["Ba", "4f", "1/3", "2/3", 0.0974], ["Ho", "2a", 0, 0, 0], ["Ru", "4f", "1/3", "2/3", 0.6615], ["O", "6h", 0.5111, 0.0222, 0.25], ["O", "12k", 0.1754, 0.3508, 0.5881]], "relaxed_in": "r²SCAN", "starting_structure": "a measured one from the Crystallography Open Database"}, "ground_state": {"method": "r²SCAN", "program": "our DFT code", "energy_above_hull_meV_per_atom": 0, "magnetic_order_without_4f_moments": "antiferromagnetic"}, "notes_on_the_results": {"notes": ["Of the 18.3 that the ions add to the mean permittivity, 4.46 comes from the vibration at 111 cm⁻¹ (kinetic energy 63% Ba, 15% O and 13% Ru), 2.96 from that at 73 cm⁻¹ (75% Ba and 11% Ho) and 2.43 from that at 176 cm⁻¹ (44% Ho, 41% O and 15% Ru). The polar vibrations' mean frequency, weighted by what each adds and taken over inverse squares, is 121 cm⁻¹.", "The lowest optical vibration's kinetic energy is 37% Ba, 27% Ho, 21% O and 14% Ru, and the highest one's 96% O.", "Where the gap without exact exchange is narrow or closed, as it is here, HSE06's electronic permittivity can be far off.", "Whether it has a gap depends on its magnetic state, since it is a metal in at least one other that was tried.", "The structure's symmetry forbids piezoelectricity.", "For comparison, the crystal was relaxed again and calculated wholly in PBEsol, with a U of 3.5 eV on Ru. Its volume there is 1.9% smaller. Its gap on the k-mesh is then 0.90 eV. That gives a mean electronic permittivity of 7.41 and a static one of 30.2, with the lowest vibration at 15 cm⁻¹. That relaxation, and any run in PBEsol with phonons or Berry phases, count in this record's times, but not in its values.", "The remaining notes are on the crystal's structure and ground state.", "Without a U, the gap in r²SCAN of a compound with moments on an open d shell can be several times too narrow.", "The ground state leaves out spin–orbit coupling, which is strong on Ru, and can change or remove the moments, and with them the order and any gap."]}, "run_times": {"this_property": ["Our DFT code, r²SCAN finite-difference Γ-point phonons with their ground state (30 atoms, 81 k-points, spin-polarised): 28 min on 16 vCPUs (AMD EPYC).", "Our DFT code, r²SCAN single point with Berry-phase polarisation, 15 runs (30 atoms, 147 k-points, spin-polarised): 26 s to 2.1 min each on 16 vCPUs, summing to 19 min.", "Our DFT code, HSE06 single point (30 atoms, 32 k-points, spin-polarised): 9.4 min on 16 vCPUs (AMD EPYC).", "Our DFT code, HSE06 DFPT permittivity and Born charges with their ground state (30 atoms, 32 k-points, spin-polarised): 40 min on 32 vCPUs (AMD EPYC).", "Our DFT code, PBEsol+U single point (30 atoms, 32 k-points, spin-polarised): 44 s on 4 vCPUs (AMD EPYC).", "Our DFT code, PBEsol+U single point, 2 runs (30 atoms, spin-polarised): 28 s (147 k-points) and 43 s (192 k-points) on 16 vCPUs (AMD EPYC).", "Our DFT code, PBEsol+U relaxation (30 atoms, 50 k-points, spin-polarised, 7 steps): 2.1 min on 16 vCPUs (AMD EPYC).", "Our DFT code, PBEsol+U single point with band energies, 2 runs (30 atoms, 147 k-points, spin-polarised): 61 s (bands at 32 k-points) and 69 s (bands at 47 k-points) on 16 vCPUs (AMD EPYC).", "Our DFT code, PBEsol+U DFPT Γ-point phonons, permittivity and Born charges with their ground state (30 atoms, 81 k-points, 384-point k-mesh for the field's response in a reduced basis, spin-polarised): 46 min on 32 vCPUs (AMD EPYC).", "Together these used 63 vCPU-hours."]}}